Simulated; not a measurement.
{"formula": "CsLiB2Cl8", "space_group": "R-3", "property": "effective masses", "method": {"name": "r²SCAN+rVV10 without spin–orbit coupling or phonons, as the bare bands' conductivity masses, averaged over each edge's carriers at 300 K", "program": "The DFT code and BoltzTraP2 26.3.1", "known_error": "We have no test on bands as narrow as its holes', whose masses depend strongly on the functional, and whose real carriers often hop as small polarons, while in our tests the electrons' masses of 12 semiconductors were 8% off HSE06's."}, "notes": ["A carrier's mass is the harmonic mean over directions.", "The distance to the next band is the least at one k-point, among the states within 0.1 eV of the edge.", "Spin–orbit coupling splits a degenerate valence top, and can make the holes' density-of-states mass lighter.", "Coordinates of k are in the reciprocal axes of the conventional cell.", "The remaining notes are on the crystal's structure and ground state.", "The gap of a halide in r²SCAN+rVV10 is typically 25 to 35% too narrow, by our tests."], "structure": {"cell": {"a": 6.03, "c": 26.511}, "sites": [["Cs", "3a", 0, 0, 0], ["Li", "3b", 0, 0, 0.5], ["B", "6c", 0, 0, 0.2466], ["Cl", "6c", 0, 0, 0.3167], ["Cl", "18f", 0.0044, 0.2954, 0.2242]], "relaxed_in": "r²SCAN+rVV10", "starting_structure": "a calculated one from the Alexandria database"}, "values": {"electron_mass_mₑ": 2.0, "electron_masses_by_direction_mₑ": {"in the ab plane": 1.4, "along c": 9.5}, "electron_density_of_states_mass_mₑ": 6.9, "effective_density_of_conduction_states_at_300_K_per_cm3": 4.5e+20, "conduction_bottom_at": "near k = (0.62, −0.25, 0.27)", "distance_to_the_next_conduction_band_eV": 0.0, "hole_mass_mₑ": 6.9, "hole_masses_by_direction_mₑ": {"in the ab plane": 6.4, "along c": 8.1}, "hole_density_of_states_mass_mₑ": 18, "effective_density_of_valence_states_at_300_K_per_cm3": 1.8e+21, "valence_top_at": "Γ", "distance_to_the_next_valence_band_eV": 0.0}, "ground_state": {"method": "r²SCAN+rVV10", "program": "dft", "energy_above_hull_meV_per_atom": 16, "magnetic_order": "none"}, "notes_on_the_results": {"notes": ["Two bands meet at the valence top, to within 5 meV."]}, "run_times": {"this_property": ["r²SCAN+rVV10 single point with band energies, 2 runs (12 atoms, 32 k-points): 5 s (bands at 1 k-point) and 18 s (bands at 35 k-points) on 4 vCPUs (Intel Xeon).", "r²SCAN+rVV10 single point with band energies, 5 runs (12 atoms, 32 k-points): from 10 s (bands at 200 k-points) to 16 s (bands at 320 k-points) on 16 vCPUs, summing to 65 s.", "BoltzTraP2, band interpolation and Boltzmann transport (12 atoms, 10 bands, 718 irreducible k-points): 24 s on 4 vCPUs (Intel Xeon).", "Together these used 20 vCPU-minutes."]}}